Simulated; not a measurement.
{"formula": "La6Al2SiS14", "space_group": "P3", "property": "band gap under pressure", "method": {"name": "r²SCAN, from cells of slightly less and more volume with the shape and atoms relaxed, at 0 K", "program": "dft", "known_error": "In our tests of r²SCAN on nine mostly stiff crystals without moments, the gap's dE/d ln V was on average 1.0 eV from the measured one and its dE/dP 7 meV per GPa, though a soft crystal's error per GPa can be many times that."}, "notes": ["The remaining notes are on the crystal's structure and ground state.", "The gap in r²SCAN is typically 20 to 30% too narrow, by our tests."], "caution": "Some of these results are doubtful; see the notes after them.", "values": {"gap_slope_with_pressure_meV_per_GPa": -30.0, "gap_slope_with_log_volume_eV": 1.85, "least_direct_gap_slope_with_log_volume_eV": 0.78, "hydrostatic_bulk_modulus_GPa": 61.8}, "structure": {"cell": {"a": 10.287, "c": 5.895}, "sites": [["La", "3d", 0.1009, 0.2999, 0], ["La", "3d", 0.46, 0.4311, 0.5121], ["Al", "1a", 0, 0, 0.5855], ["Al", "1b", "1/3", "2/3", 0.7407], ["Si", "1c", "2/3", "1/3", 0.0915], ["S", "1a", 0, 0, 0.2122], ["S", "1c", "2/3", "1/3", 0.7348], ["S", "3d", 0.1032, 0.5817, 0.9683], ["S", "3d", 0.1818, 0.4349, 0.5103], ["S", "3d", 0.2312, 0.1468, 0.73], ["S", "3d", 0.4487, 0.1903, 0.2288]], "relaxed_in": "r²SCAN", "starting_structure": "a guess, made by putting other elements into another crystal's structure, and relaxing or resizing it with learned potentials"}, "ground_state": {"method": "r²SCAN", "program": "dft", "energy_above_hull_meV_per_atom": 0, "band_gap_eV": 2.4, "magnetic_order": "none"}, "notes_on_the_results": {"notes": ["With 2% less and more volume (steps of 0.02 in ln V), and the shape and atoms relaxed, the pressure changes by +1.30 and −1.17 GPa, which is a bulk modulus of 61.8 GPa. Each 1% of volume changes a by 0.27% and c by 0.46%.", "The r²SCAN gap changes by −39 meV when squeezed and by +35 meV when stretched, so dE/d ln V is 1.85 eV and dE/dP is −30.0 meV per GPa.", "The least direct gap changes by −16 meV when squeezed and by +15 meV when stretched, so its dE/d ln V is 0.78 eV and its dE/dP is −12.6 meV per GPa.", "A slope of under 1 eV in the volume is within the method's error, so even its sign is unsure."]}, "run_times": {"this_property": ["r²SCAN relaxation in a fixed cell, 7 runs (23 atoms, 112 k-points): from 32 s (3 steps) to 71 s (6 steps) on 16 vCPUs (AMD EPYC), summing to 5.9 min.", "r²SCAN single point with band energies, 3 runs (23 atoms, 24 k-points, bands at 28 k-points): 20 to 28 s each on 16 vCPUs (AMD EPYC), summing to 68 s.", "Together these used 1.9 vCPU-hours."]}}